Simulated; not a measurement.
{"formula": "PdSe", "space_group": "P4_2/mmc", "property": "relaxed structure and formation energy", "method": {"name": "r²SCAN", "program": "dft", "known_error": "On compounds other than oxides and halides in our tests, it missed measured formation enthalpies by 0.06 eV per atom and volumes by 1.6% on average. Its competing phases and elements may have used any of our builds. Put on one zero, their energies agreed within 0.13 meV per atom in nine of ten, but about one magnetic run in fifty ended in another state."}, "notes": ["A learned potential took the relaxation's first steps, and DFT finished it. No distortion of lower symmetry was looked for, except any that an order of spins or orbitals brings, so the crystal may be unstable against one.", "The hull is built from a list of measured and predicted phases of these elements, in the same method. Most of those were relaxed by a learned potential and then loosely by DFT, which in a few left the potential's cell as it was.", "In our tests the cohesive energies of 22 transition metals missed by 0.4 eV per atom on average, and a compound carries its elements' errors in proportion.", "The states at the Fermi level are averaged over about 0.1 eV.", "The formation energy is relative to fcc Pd (ferromagnetic in r²SCAN, unlike the real metal; the moments lower that metal by about 10 meV per Pd atom) and trigonal Se."], "structure": {"cell": {"a": 3.674, "c": 6.481}, "sites": [["Pd", "2c", 0, 0.5, 0], ["Se", "2e", 0, 0, 0.25]], "relaxed_in": "r²SCAN", "before_relaxation": {"source": "a calculated one from the Alexandria database", "space_group": "P4_2/mmc", "cell": {"a": 3.797, "c": 6.33}, "sites": [["Pd", "2c", 0, 0.5, 0], ["Se", "2e", 0, 0, 0.25]]}}, "values": {"formation_energy_eV_per_atom": -0.355, "energy_above_hull_meV_per_atom": 34, "cohesive_energy_eV_per_atom": 3.67, "band_gap_eV": 0.0, "states_at_fermi_level_per_eV_per_atom": 0.19, "unenhanced_sommerfeld_coefficient_mJ_per_K2_per_mol_of_atoms": 0.46, "density_g_per_cm3": 7.04, "volume_Å3_per_atom": 21.87, "magnetic_order": "none", "dimensions_of_bonding": 3, "is_polar": false, "nearest_neighbours_Å": {"Pd–Se": 2.45}, "neighbours": {"Pd": "4 Se at 2.45 Å [PdSe₄ square, angles 83 to 97°]", "Se": "4 Pd at 2.45 Å"}, "shortest_distances_of_other_pairs_Å": {"Pd–Pd": 3.67}, "lowest_mixture_of_other_formulas": [{"formula": "Pd17Se15", "space_group": "Pm-3m", "share_of_atoms": 0.842, "formation_energy_eV_per_atom": -0.375, "structure_is_from": "the Materials Project"}, {"formula": "PdSe2", "space_group": "Pbca", "share_of_atoms": 0.158, "formation_energy_eV_per_atom": -0.325, "structure_is_from": "the Materials Project"}], "energy_above_that_mixture_meV_per_atom": 12}, "measured": ["Measured on PdSe (P42/m): band gap 0.2 eV (thermal gap).", "Measured on PdSe (B34, P42/m): band gap 0.2 eV (polycrystal, thermal gap, n-type).", "Measured on PdSe (P42/m): density 7.8 g/cm³.", "Measured on PdSe (P42/mbc): volume 19.50 Å³/atom (153 K, diffraction)."], "notes_on_the_results": {"notes": ["Through its 4 Se, Pd shares edges with 2 Pd, and corners with 8 Pd (Pd–Se–Pd 116°).", "The crystal lies 34 meV per atom above another structure of this formula, a measured one (COD 8101145) in space group P4_2/mbc. That structure has a formation energy of −0.389 eV per atom and 20.1 Å³ per atom, and is listed with 48 atoms in its primitive cell. On its own mesh of k-points, that structure's gap is 0.4 eV in r²SCAN (a full calculation, which looks between those k-points, may find it up to 1 eV narrower, or closed).", "No lower state came from starting with parallel spins.", "It has no gap, as the valence and conduction bands overlap, by at least 0.28 eV."]}, "run_times": {"relaxation_and_ground_state": ["The learned potential PET-MAD, first guess at the structure, which DFT may not use (4 atoms): 10 s on 4 vCPUs (Intel Xeon).", "r²SCAN single point, 4 runs (4 atoms): from 6 s (100 k-points, spin-polarised) to 12 s (384 k-points, spin-polarised, light settings) on 4 vCPUs (AMD EPYC), summing to 34 s.", "r²SCAN relaxation (4 atoms, 392 k-points, 6 steps): 14 s on 4 vCPUs (AMD EPYC).", "r²SCAN relaxation (4 atoms, 2,268 k-points, 5 steps): 16 s on 16 vCPUs (AMD EPYC).", "r²SCAN single point with band energies, 3 runs (4 atoms, 486 k-points): from 9 s (bands at 27 k-points) to 14 s (bands at 233 k-points) on 4 vCPUs (AMD EPYC), summing to 32 s.", "r²SCAN single point with band energies (4 atoms, 486 k-points, bands at 734 k-points): 10 s on 16 vCPUs (AMD EPYC).", "Together these used 13 vCPU-minutes."]}}